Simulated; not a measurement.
{"formula": "RuIn3", "space_group": "P4_2/mnm", "property": "an insulator's gap by self-consistent GW, the same whatever the starting functional", "method": {"name": "QSGW, starting from the crystal as relaxed in r²SCAN", "program": "VASP 6.6.1; our DFT code", "as_run": ["QSGW, by VASP on top of our DFT code's G₀W₀, on the structure that r²SCAN relaxed in our DFT code, without spin–orbit coupling or phonons. Starting from HSE06, the levels and orbitals are iterated in both G and the screening."], "by_quantity": ["band gap, least direct gap: QSGW"], "in_general": "Quasiparticle self-consistent GW iterates the levels and orbitals until they reproduce themselves, so it doesn't depend on the starting functional. Its screening lacks the attraction between electrons and holes and is too weak, so its gaps were 0.55 eV wider than measured ones on average over 154 crystals (Großmann and colleagues, 2025). Spin–orbit coupling and phonons, which both narrow gaps, are left out. Our DFT code calculates the first step and VASP the further cycles. Our own scripts extrapolate the first step in plane waves and k-points, add the cycles' change, corrected for their coarse mesh, and interpolate onto denser bands."}, "notes": ["QSGW, by VASP on top of our DFT code's G₀W₀, on the structure that r²SCAN relaxed in our DFT code, without spin–orbit coupling or phonons. Starting from HSE06, the levels and orbitals are iterated in both G and the screening."], "structure": {"cell": {"a": 7.023, "c": 7.298}, "sites": [["Ru", "4f", 0.1561, 0.1561, 0], ["In", "4c", 0, 0.5, 0], ["In", "8j", 0.3449, 0.3449, 0.2636]], "relaxed_in": "r²SCAN", "starting_structure": "a calculated one from the Materials Project"}, "values": {"band_gap_by_QSGW_in_eV": 0.34, "least_direct_gap_by_QSGW_in_eV": 0.87}, "notes_on_the_results": {"notes": ["Band gap by QSGW: 0.34 eV, indirect, from a point near k = (0.46, 0.42, 0.5) to a point near k = (0, 0, 0.4). The least direct gap is 0.87 eV, at a point near k = (0.44, 0.44, 0.47). Here k is in the reciprocal axes of the conventional cell.", "Between the two edge states HSE06 gives a gap of 0.56 eV, one step of GW from it gives 0.55 and QSGW gives 0.34.", "Spin–orbit coupling changes r²SCAN's gap by under 0.02 eV, which isn't included."], "on_the_method": {"caveats": ["The numerical error is about ±0.28 eV, its largest part from interpolating between the mesh's k-points."], "uncertainty_of_the_calculation": {"band gap": "0.28 eV"}}}, "run_times": {"this_calculation": ["Our DFT code, G₀W₀@HSE06 quasiparticle energies with their ground state, 4 runs (16 atoms): from 47 s (2 k-points, 1,037 bands, 105 eV screening cutoff) to 3.2 min (2 k-points, 3,585 bands, 260 eV screening cutoff) on 16 vCPUs (Intel Xeon), summing to 6.5 min.", "Our DFT code, G₀W₀@HSE06 quasiparticle energies with their ground state (16 atoms, 32 k-points, 927 bands, 100 eV screening cutoff): 64 s on 60 vCPUs (AMD EPYC).", "Our DFT code, G₀W₀@HSE06 quasiparticle energies with their ground state (16 atoms, 2 k-points, 927 bands, 100 eV screening cutoff): 37 s on 4 vCPUs (AMD EPYC).", "Our DFT code, r²SCAN single point with band energies, 2 runs (16 atoms, 108 k-points): 10 s (bands at 3 k-points) and 11 s (bands at 4 k-points) on 4 vCPUs (AMD EPYC).", "Our DFT code, r²SCAN+SOC single point with band energies (16 atoms, 48 k-points, with a search for the band edges over many further k-points): 46 s on 16 vCPUs (Intel Xeon)."]}}